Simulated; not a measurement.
{"formula": "La5Ir2Zn5", "space_group": "C2/m", "property": "relaxed structure and formation energy", "method": {"name": "r²SCAN", "program": "dft", "known_error": "On alloys and other crystals with few anions or none in our tests, it missed measured formation enthalpies by 0.05 eV per atom and volumes by 1.5% on average. Its competing phases and elements may have used any of our builds. Put on one zero, their energies agreed within 0.13 meV per atom in nine of ten, but about one magnetic run in fifty ended in another state."}, "notes": ["A learned potential took the relaxation's first steps, and DFT finished it. No distortion of lower symmetry was looked for, except any that an order of spins or orbitals brings, so the crystal may be unstable against one.", "The values with spin–orbit coupling rest on a further run, with no atom moved. All the others leave it out.", "The hull is built from a list of measured and predicted phases of these elements, in the same method. Most of those were relaxed by a learned potential and then loosely by DFT, which in a few left the potential's cell as it was.", "In our tests the cohesive energies of 22 transition metals missed by 0.4 eV per atom on average, and a compound carries its elements' errors in proportion.", "The states at the Fermi level are averaged over about 0.1 eV.", "A label such as La1 counts that element's sites, in the structure's order.", "The formation energy is relative to double hcp La, fcc Ir and hcp Zn.", "Our list of phases has no other structure of this formula, so none was compared."], "values": {"formation_energy_eV_per_atom": -0.483, "energy_above_hull_meV_per_atom": 61, "cohesive_energy_eV_per_atom": 3.92, "band_gap_eV": 0.0, "states_at_fermi_level_per_eV_per_atom": 0.88, "unenhanced_sommerfeld_coefficient_mJ_per_K2_per_mol_of_atoms": 2.07, "density_g_per_cm3": 7.81, "volume_Å3_per_atom": 24.9, "magnetic_order": "none", "formation_energy_with_spin_orbit_eV_per_atom": -0.479, "band_gap_with_spin_orbit_eV": 0.0, "states_at_fermi_level_with_spin_orbit_per_eV_per_atom": 0.87, "dimensions_of_bonding": 3, "is_polar": false, "nearest_neighbours_Å": {"Ir–Zn": 2.58, "Zn–Zn": 2.7, "La–Ir": 2.88, "La–Zn": 3.05}, "neighbours": {"La1": "4 Ir at 3.17 Å, 6 Zn (2 at 3.18 and 4 at 3.36 Å) and 2 La at 3.85 Å", "La2": "3 Ir (1 at 2.88 and 2 at 3.15 Å), 7 Zn at 3.13 to 3.49 Å and 5 La (1 at 3.65, 3 at 3.85 and 1 at 3.97 Å)", "La3": "7 Zn at 3.05 to 3.47 Å, 1 Ir at 3.08 Å and 2 La at 3.65 and 3.97 Å", "Ir": "3 Zn (2 at 2.58 and 1 at 2.63 Å) and 6 La at 2.88 to 3.17 Å", "Zn1": "2 Zn at 2.70 Å (180° apart) and 8 La (4 at 3.47 and 4 at 3.49 Å)", "Zn2": "2 Ir at 2.58 Å, 1 Zn at 2.70 Å and 6 La at 3.05 to 3.21 Å", "Zn3": "1 Ir at 2.63 Å and 7 La (2 at 3.15, 1 at 3.17 and 4 at 3.36 Å)"}, "lowest_mixture_of_other_formulas": [{"formula": "LaZn2", "space_group": "Imma", "share_of_atoms": 0.536, "formation_energy_eV_per_atom": -0.4, "structure_is_from": "the Materials Project"}, {"formula": "La5Ir3", "space_group": "P4/ncc", "share_of_atoms": 0.286, "formation_energy_eV_per_atom": -0.729, "structure_is_from": "the Materials Project"}, {"formula": "LaIrZn", "space_group": "Pnma", "share_of_atoms": 0.179, "formation_energy_eV_per_atom": -0.681, "structure_is_by_analogy": true}], "energy_above_that_mixture_meV_per_atom": 61}, "structure": {"cell": {"a": 15.985, "b": 4.397, "c": 11.428, "beta": 131.94}, "sites": [["La", "2a", 0, 0, 0], ["La", "4i", 0.2957, 0, 0.4132], ["La", "4i", 0.3839, 0, 0.19], ["Ir", "4i", 0.3917, 0, 0.7341], ["Zn", "2c", 0, 0, 0.5], ["Zn", "4i", 0.0593, 0, 0.3269], ["Zn", "4i", 0.2895, 0, 0.8424]], "relaxed_in": "r²SCAN", "before_relaxation": {"source": "a calculated one from the Alexandria database", "space_group": "C2/m", "cell": {"a": 15.917, "b": 4.442, "c": 11.573, "beta": 132.52}, "sites": [["La", "2a", 0, 0, 0], ["La", "4i", 0.297, 0, 0.4148], ["La", "4i", 0.3826, 0, 0.1862], ["Ir", "4i", 0.3921, 0, 0.7358], ["Zn", "2c", 0, 0, 0.5], ["Zn", "4i", 0.059, 0, 0.3261], ["Zn", "4i", 0.2858, 0, 0.8399]]}}, "notes_on_the_results": {"notes": ["No lower state came from starting with parallel or opposed spins."]}, "run_times": {"relaxation_and_ground_state": ["The learned potential PET-MAD, first guess at the structure, which DFT may not use (12 atoms): 11 s on 4 vCPUs (AMD EPYC).", "r²SCAN single point, 2 runs (12 atoms): 20 s (120 k-points, light settings) and 58 s (40 k-points, spin-polarised) on 4 vCPUs.", "r²SCAN single point, 10 runs (12 atoms): from 12 s to 21 s (both of those: 120 k-points, spin-polarised, light settings) on 16 vCPUs (AMD EPYC), summing to 2.8 min.", "r²SCAN relaxation (12 atoms, 160 k-points, 6 steps): 25 s on 16 vCPUs (AMD EPYC).", "r²SCAN single point with band energies (12 atoms, 160 k-points, bands at 225 k-points): 28 s on 16 vCPUs (AMD EPYC).", "r²SCAN single point with density of states (12 atoms, 81 k-points, 648-point k-mesh for the density of states): 15 s on 16 vCPUs (AMD EPYC).", "r²SCAN+SOC single point with density of states (12 atoms, 81 k-points, 648-point k-mesh for the density of states): 67 s on 16 vCPUs (AMD EPYC).", "Together these used 86 vCPU-minutes."]}}